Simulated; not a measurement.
{"formula": "ScZr2Ru4Ga", "space_group": "R-3m", "property": "plasma frequency and Fermi velocity", "method": {"name": "r²SCAN", "program": "The DFT code and BoltzTraP2 26.3.1", "known_error": "In our tests on 28 metals, its plasma frequencies missed the measured ones by 13% in the median and were mostly too high, most of all in the magnets Fe and FeSn, at 1.7 and 2.6 times the measured."}, "notes": ["BoltzTraP2 interpolated the bands from 169 irreducible k-points. The sums over the Fermi surface are at 300 K, without spin–orbit coupling. The plasma frequency is Drude's, unscreened. All electrons are taken to have one mean free path λ, which isn't calculated. Correlations that make electrons heavier are left out."], "structure": {"cell": {"a": 4.509, "c": 21.853}, "sites": [["Sc", "3a", 0, 0, 0], ["Zr", "6c", 0, 0, 0.2458], ["Ru", "6c", 0, 0, 0.1247], ["Ru", "6c", 0, 0, 0.3771], ["Ga", "3b", 0, 0, 0.5]], "relaxed_in": "r²SCAN", "starting_structure": "a calculated one from the Alexandria database"}, "values": {"plasma_frequency_eV": 4.11, "rms_fermi_velocity_1e5_m_per_s": 4.74, "resistivity_times_mean_free_path_1e-16_ohm_m2": 14.8, "lowest_plasma_frequency_eV": 4.02, "highest_plasma_frequency_eV": 4.27, "resistivity_times_mean_free_path_along_best_axis_1e-16_ohm_m2": 13.8, "resistivity_times_mean_free_path_along_worst_axis_1e-16_ohm_m2": 15.3}, "ground_state": {"method": "r²SCAN", "program": "dft", "energy_above_hull_meV_per_atom": 3, "magnetic_order": "none"}, "notes_on_the_results": {"notes": ["The plasma frequency is 4.02 eV in the ab plane and 4.27 along c, with a root mean square of 4.11. On their own k-mesh, these sums have 0.46 states per eV and atom at the Fermi level.", "The resistivity times λ is 15.3 × 10⁻¹⁶ Ω m² in the ab plane and 13.8 along c, with a harmonic mean of 14.8."]}, "run_times": {"this_property": ["r²SCAN single point with band energies, 2 runs (8 atoms, 392 k-points): 17 s (bands at 80 k-points) and 25 s (bands at 169 k-points) on 4 vCPUs (AMD EPYC).", "r²SCAN single point with band energies (8 atoms, 392 k-points, bands at 320 k-points): 10 s on 16 vCPUs (AMD EPYC).", "BoltzTraP2, band interpolation and Boltzmann transport, 2 runs (8 atoms, 3 bands): 4 s (80 irreducible k-points) and 4 s (169 irreducible k-points) on 4 vCPUs (AMD EPYC).", "Together these used 6.0 vCPU-minutes."]}}